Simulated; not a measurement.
{"formula": "La2AgAlSe5", "space_group": "Cmc2_1", "property": "relaxed structure and formation energy", "method": {"name": "r²SCAN+rVV10", "program": "dft"}, "notes": ["A learned potential took the relaxation's first steps, and DFT finished it. No distortion of lower symmetry was looked for, except any that an order of spins or orbitals brings, so the crystal may be unstable against one.", "The hull is built from a list of measured and predicted phases of these elements, in the same method. Most of those were relaxed by a learned potential and then loosely by DFT, which in a few left the potential's cell as it was.", "In our tests the cohesive energies of 22 transition metals missed by 0.4 eV per atom on average, and a compound carries its elements' errors in proportion.", "A label such as La1 counts that element's sites, in the structure's order.", "Our list of phases has no other structure of this formula, so none was compared.", "r²SCAN+rVV10 puts Cu's and Ag's filled d levels too high, so such a compound's gap is typically 0.6 to 1.1 eV too narrow, and can close."], "values": {"formation_energy_eV_per_atom": -1.602, "energy_above_hull_meV_per_atom": 32, "cohesive_energy_eV_per_atom": 4.81, "band_gap_eV": 1.44, "gap_is_direct": false, "least_direct_gap_eV": 1.52, "density_g_per_cm3": 6.04, "volume_Å3_per_atom": 24.65, "magnetic_order": "none", "dimensions_of_bonding": 3, "is_polar": true, "nearest_neighbours_Å": {"Al–Se": 2.38, "Ag–Se": 2.63, "La–Se": 2.94}, "neighbours": {"Ag": "6 Se (5 at 2.63 to 2.93 and 1 at 3.32 Å) [AgSe₆ octahedron, uneven bonds, angles 80 to 101°]", "La1 and La2": "8 Se at 2.94 to 3.47 Å", "Al": "4 Se (1 at 2.38, 1 at 2.40 and 2 at 2.45 Å) [AlSe₄, with angles of 92, 109, 114 and 115°]", "Se1": "2 Al at 2.45 Å (114° apart), 1 Ag at 3.32 Å and 2 La at 3.33 and 3.34 Å", "Se2": "2 Ag at 2.74 Å and 3 La (2 at 2.94 and 1 at 3.10 Å)", "Se3": "1 Al at 2.38 Å, 2 Ag at 2.93 Å and 3 La (2 at 3.14 and 1 at 3.47 Å)", "Se4": "1 Ag at 2.63 Å and 4 La (2 at 3.03 and 2 at 3.10 Å)", "Se5": "1 Al at 2.40 Å and 4 La (2 at 3.15 and 2 at 3.18 Å)"}, "shortest_distances_of_other_pairs_Å": {"Ag–Al": 3.56, "Ag–La": 3.75, "La–Al": 3.91}, "lowest_mixture_of_other_formulas": [{"formula": "La9Al5Se21", "space_group": "R3", "share_of_atoms": 0.51, "formation_energy_eV_per_atom": -1.901, "structure_is_from": "the Materials Project"}, {"formula": "La10Se19", "space_group": "P4_2/n", "share_of_atoms": 0.264, "formation_energy_eV_per_atom": -2.102, "structure_is_from": "the Materials Project"}, {"formula": "AgAlSe2", "space_group": "I-42d", "share_of_atoms": 0.153, "formation_energy_eV_per_atom": -0.712, "structure_is_from": "the Materials Project"}, {"formula": "Ag", "share_of_atoms": 0.073}], "energy_above_that_mixture_meV_per_atom": 32}, "structure": {"cell": {"a": 4.101, "b": 18.162, "c": 11.917}, "sites": [["Ag", "4a", 0, 0.2234, 0], ["La", "4a", 0, 0.1217, 0.3401], ["La", "4a", 0, 0.1273, 0.7216], ["Al", "4a", 0, 0.43, 0.5721], ["Se", "4a", 0, 0.0417, 0.9683], ["Se", "4a", 0, 0.2925, 0.3493], ["Se", "4a", 0, 0.3146, 0.6664], ["Se", "4a", 0, 0.3669, 0.0266], ["Se", "4a", 0, 0.4967, 0.746]], "relaxed_in": "r²SCAN+rVV10", "before_relaxation": {"source": "a calculated one from the Alexandria database", "space_group": "Cmc2_1", "cell": {"a": 4.125, "b": 18.419, "c": 11.955}, "sites": [["Ag", "4a", 0, 0.2257, 0], ["La", "4a", 0, 0.1214, 0.343], ["La", "4a", 0, 0.1258, 0.7257], ["Al", "4a", 0, 0.4291, 0.5733], ["Se", "4a", 0, 0.0413, 0.968], ["Se", "4a", 0, 0.292, 0.3496], ["Se", "4a", 0, 0.315, 0.6696], ["Se", "4a", 0, 0.368, 0.03], ["Se", "4a", 0, 0.4961, 0.7482]]}}, "notes_on_the_results": {"notes": ["Through its 6 Se, Ag shares a face with 1 La, edges with 2 Ag, 5 La and 2 Al, and corners with 5 La. Through its 8 Se, La1 shares faces with 3 La, edges with 3 Ag, 3 La and 2 Al, and corners with 3 Ag, 4 La and 2 Al. Through its 8 Se, La2 shares faces with 1 Ag and 3 La, edges with 2 Ag and 3 La, and corners with 2 Ag, 4 La and 5 Al. Through its 4 Se, Al shares edges with 2 Ag and 2 La, and corners with 7 La and 2 Al (Al–Se–Al 114°).", "The formation energy is relative to fcc Ag, double hcp La, fcc Al and trigonal Se.", "No moments survive from a start with parallel spins.", "The band gap is indirect, from a point near k = (0.2, 1, 0) to a point near k = (0, 0.33, 0). The least direct gap lies at a point near k = (0, 1, 0.33). Here k is in the reciprocal axes of the conventional cell."], "on_the_method": {"known_error": "On compounds with a large volume per atom in our tests, it missed measured formation enthalpies by 0.06 eV per atom and volumes by 1.7% on average. Its competing phases and elements may have used any of our builds. Put on one zero, their energies agreed within 0.13 meV per atom in nine of ten, but about one magnetic run in fifty ended in another state."}}, "run_times": {"relaxation_and_ground_state": ["The learned potential PET-MAD, first guess at the structure, which DFT may not use (18 atoms): 14 s on 4 vCPUs (Intel Xeon).", "r²SCAN+rVV10 single point (18 atoms, 24 k-points, spin-polarised): 43 s on 4 vCPUs (AMD EPYC).", "r²SCAN+rVV10 single point (18 atoms, 80 k-points): 15 s on 16 vCPUs (AMD EPYC).", "r²SCAN+rVV10 relaxation (18 atoms, 24 k-points, 8 steps): 18 s on 16 vCPUs (AMD EPYC).", "r²SCAN+rVV10 single point with band energies, 2 runs (18 atoms, 24 k-points): 17 s (bands at 32 k-points) and 22 s (bands at 48 k-points) on 16 vCPUs (AMD EPYC).", "r²SCAN+rVV10 single point with band energies (18 atoms, 24 k-points, bands at 8 k-points): 25 s on 4 vCPUs (AMD EPYC).", "Together these used 25 vCPU-minutes."]}}